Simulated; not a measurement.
{"molecule": "MoO2H2", "what": "The cross section and rate for the ionisation of dihydridodioxomolybdenum by electrons, with its polarisability, in the gas", "formula": "H2MoO2", "about": "Each species is calculated as one molecule in vacuum, in its lowest form found. Molecules are chosen to fill series, and some have never been made.", "series": ["The ions of MO2H2, in the gas", "The ions of MoO2X2, in the gas", "The ions of MoOₙH2, in the gas", "The ions of MoO2Hₙ, in the gas"], "method": {"structure": "The lowest form found of the neutral, a singlet, from starts that the learned potential OrbMol-v2 proposed. It was relaxed in ωB97X-D3(BJ), in PySCF.", "cross_section": "The binary-encounter-Bethe (BEB) model of Kim and Rudd (Phys. Rev. A 50, 3954), a formula with no fitted constant, on the binding and kinetic energies of Hartree–Fock orbitals from PySCF 2.15.1. Those are in def2-TZVP. The level with the largest share (100%) of the orbital that ωB97X-D3(BJ)'s ion lacks is moved to ωB97M-V's vertical ionisation energy, as is any that lies above that, and the others keep Hartree–Fock's energies, which are often too deep. The rates depend strongly on those levels, so they're rougher than the peak. It's the total over all the ions that a collision gives, but leaves out excitation followed by autoionisation. Orbitals of like energies are listed together. Atoms beyond Ne have that basis uncontracted, and SBKJC core potentials, after Huo and Kim (Chem. Phys. Lett. 319, 576). Ionisation from those cores is left out.", "on_G₀W₀'s_levels": "The same sum, on ωB97X-D3(BJ)'s orbitals in that basis, with their binding energies from PySCF's G₀W₀ (density-fitted, by analytic continuation), and with no level moved. Each estimates a band of the photoelectron spectrum, without spin–orbit coupling, though beyond about 20 eV a real band often breaks up into satellites. Levels that DFT puts deeper than 40 eV only keep DFT's energies, and are marked so. A level's make-up is Löwdin's, in the free atoms' orbitals.", "dipole_and_polarisability": "ωB97M-V without its VV10 term, in PySCF, with all electrons in x2c-TZVPPall and diffuse functions. The polarisability is the electronic part alone, from the dipole in small static fields."}, "checks_against_measurements": ["On 1 measured peak cross section of a transition metal's compound, BEB on Hartree–Fock's levels is off by 0.30 Å² (2.0%), but that is too few to judge. BEB on G₀W₀'s levels is off by 9.7%.", "The rates, and the cross sections away from the peak, aren't checked.", "On 23 measured first photoelectron bands of transition metals' compounds (mostly closed shells), G₀W₀ is off by a mean of 0.25 eV (2.6%) and at most 0.7 eV, which passes the limit of 5% that was set beforehand. Their deeper levels aren't checked.", "On 16 measured polarisabilities (of hydrides, halides, three metallocenes and OsO4), ωB97M-V is off by a mean of 0.31 Å³ (3.6%), which passes the limit of 6% that was set beforehand, as do its trends. It had no case like this one, so this counts as unchecked."], "doubts": ["Some of these results are doubtful; see the notes after them."], "vertical_ionisation_energy_eV": {"ωB97M-V": 11.96, "PBE0-D3(BJ)": 11.8, "r²SCAN-D4": 11.78, "B2GP-PLYP-D3(BJ)": 12.52, "CCSD(T)": 12.09}, "Hartree–Fock_orbitals_[binding_eV,kinetic_eV,electrons]": [[13.1, 36.1, 2], [13.7, 63.8, 2, "moved to the ionisation energy"], [14.0, 30.8, 2], [15.1, 54.4, 2], [15.6, 45.1, 2], [15.6, 53.4, 2], [16.9, 64.8, 2], [17.4, 55.7, 2], [34.4, 83.4, 4], [55.0, 50.6, 4], [56.0, 49.6, 2], [86.5, 33.1, 2], [561.1, 794.7, 4]], "BEB_cross_section_Å²": {"12 eV": 0.00233, "15 eV": 0.361, "20 eV": 1.85, "30 eV": 4.21, "50 eV": 6.3, "70 eV": 6.99, "100 eV": 7.13, "200 eV": 6.09, "500 eV": 3.79, "1000 eV": 2.36}, "its_peak": {"eV": 92, "Å²": 7.15}, "BEB_rate_coefficient_for_Maxwellian_electrons_m³_per_s": {"kT = 2 eV": {"value": 5.6e-17, "with_the_methods'_highest_and_lowest_ionisation_energies": [5e-17, 5.8e-17]}, "kT = 3 eV": {"value": 7e-16, "with_the_methods'_highest_and_lowest_ionisation_energies": [6.5e-16, 7.1e-16]}, "kT = 5 eV": {"value": 6.2e-15, "with_the_methods'_highest_and_lowest_ionisation_energies": [6e-15, 6.3e-15]}, "kT = 10 eV": {"value": 4e-14, "with_the_methods'_highest_and_lowest_ionisation_energies": [3.9e-14, 4e-14]}}, "on_G₀W₀'s_levels": {"G₀W₀_levels_[binding_eV,kinetic_eV,electrons,make-up]": [[12.0, 36.4, 2, "49% H 1s, 40% O 2p"], [12.1, 66.6, 2, "98% O 2p"], [12.8, 35.5, 2, "44% H 1s, 37% O 2p"], [13.7, 52.9, 2, "46% O 2p, 30% Mo 4d"], [14.2, 48.4, 2, "44% Mo 4d, 42% O 2p"], [14.3, 55.4, 2, "64% O 2p, 35% Mo 4d"], [14.9, 65.5, 2, "63% O 2p, 26% Mo 4d"], [15.3, 55.2, 2, "59% O 2p, 35% Mo 4d"], [28.8, 85.0, 4, "82% O 2s"], [48.5, 50.3, 4, "96% Mo 4p", "DFT's"], [49.3, 49.4, 2, "92% Mo 4p", "DFT's"], [75.7, 33.1, 2, "95% Mo 4s", "DFT's"], [524.5, 793.9, 4, "100% O 1s", "DFT's"]], "BEB_cross_section_Å²": {"15 eV": 0.666, "20 eV": 2.56, "30 eV": 5.12, "50 eV": 7.37, "70 eV": 8.1, "100 eV": 8.18, "200 eV": 6.9, "500 eV": 4.26, "1000 eV": 2.64}, "its_peak": {"eV": 88, "Å²": 8.23}, "BEB_rate_coefficient_for_Maxwellian_electrons_m³_per_s": {"kT = 2 eV": 9.1e-17, "kT = 3 eV": 1e-15, "kT = 5 eV": 8.4e-15, "kT = 10 eV": 5e-14}, "agreement": "Its first level, at 12.02 eV, is within 1% of ωB97M-V's vertical ionisation energy. Its peak is 15% above that on Hartree–Fock's levels, and its rate at kT = 3 eV is 49% above theirs."}, "in_ωB97M-V": {"dipole_moment_D": 2.3, "mean_polarisability_Å³": 6.91}, "atoms_in_ωB97X-D3(BJ)_Å": "Mo 0.000 0.000 0.000; O 1.215 -0.897 -0.687; O 0.512 1.572 0.135; H -0.235 -0.595 1.592; H -1.323 -0.012 -1.093", "notes_on_the_results": {"doubts": ["In the reference determinant of B2GP-PLYP-D3(BJ), MoO2H2⁺ at the neutral's structure is a mixture of spins (⟨S²⟩ is 0.98, against 0.75 for a pure doublet), which makes B2GP-PLYP-D3(BJ) less sure."]}, "run_times": ["ωB97X-D3(BJ) relaxations of a neutral species, with its vibrations, and its single points in four functionals and with spin–orbit coupling, and its ions at that structure, its Hartree–Fock orbitals and its dipole in small fields, in PySCF (5 atoms): 247 s on 4 vCPUs (AMD EPYC).", "ωB97X-D3(BJ) single points of a neutral and its cation, with the neutral's Hartree–Fock orbitals and G0W0 levels, in PySCF (5 atoms): 38 s on 4 vCPUs (Intel Xeon)."]}